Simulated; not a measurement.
{"series": "Ni(Me-amd)* + H* → Ni* + HMe-amd* (HMe-amd is N,N'-dimethylacetamidine, C4H10N2) (Me-amd is N,N'-dimethylacetamidinate, C4H9N2), on the clean faces of conductors", "what_changes": "the face", "about": "These values are gathered from the members' own records, and the series may have further members that aren't given here. A pair of members is compared in the methods that have both. The methods disagree on it if two put it in opposite orders, each by more than any stated margin, and it's otherwise too close to tell if one is within that margin. Signs are counted likewise. A percentage is null where the mean size is within the margin. Agreement between methods doesn't show that they're right.", "quantities": [{"quantity": "the reaction's energy, in eV", "methods_and_checks": ["Plane-wave PAW DFT. rev-vdW-DF2 made the structures and vibrations, from starts that learned potentials proposed, and r²SCAN+rVV10, optB88-vdW and RPBE are single points on those structures. optB88-vdW is close kin to rev-vdW-DF2, so their agreement shows little, and RPBE has no dispersion, so it binds large fragments too weakly. A star marks what is adsorbed. Each fragment is alone in its cell on a clean face, where a film that grows is crowded and rough. Energies are electronic, with no zero-point energy unless they say so. Against 9 binding energies of H, O and small molecules on Ru, Rh and Ir, derived from measurements, the mean absolute error was 0.33 eV (29% of the mean size) in rev-vdW-DF2, 0.49 (43%) in r²SCAN+rVV10, 0.33 (29%) in optB88-vdW and 0.29 (25%) in RPBE. In rev-vdW-DF2, all of them were too strong. RPBE's error is mostly that of NH₃ and two alkanes, which it binds too weakly or not at all. In rev-vdW-DF2, 7 differences between them of over 0.2 eV (0.61 on average) were 25% off, and 100% had the right sign. So rev-vdW-DF2 missed our pass mark (0.2 eV and 25%, with differences under 50% off and 85% right in sign). Trends between faces are barely tested. No measured case had a halogen, a precursor or a large ligand, or was on Mo or a compound. In all 26 whole reactions that were checked against tabulated enthalpies (of metal halides, carbonyls and RuO₄), all four methods put the way from the gaseous precursor to the film too far uphill, by a mean 1.6 to 1.9 eV a molecule (47% to 57% of the mean size). Their spread doesn't show this error, and how it's shared among the steps is unknown."], "members": [{"member": "Ni(111)", "rev-vdW-DF2": 0.47, "r²SCAN+rVV10": 0.63, "optB88-vdW": 0.5, "RPBE": 0.65}, {"member": "NiAl(100)", "rev-vdW-DF2": 0.07, "r²SCAN+rVV10": 0.12, "optB88-vdW": 0.11, "RPBE": -0.1}, {"member": "NiAl(110)", "rev-vdW-DF2": 0.57, "r²SCAN+rVV10": 0.64, "optB88-vdW": 0.6, "RPBE": 1.11}, {"member": "NiSi(010)", "rev-vdW-DF2": 0.24, "r²SCAN+rVV10": 0.34, "optB88-vdW": 0.25, "RPBE": 0.36}, {"member": "NiSi(111)", "rev-vdW-DF2": 0.25, "r²SCAN+rVV10": 0.23, "optB88-vdW": 0.31, "RPBE": 0.63}, {"member": "NiSi₂(111)", "rev-vdW-DF2": 0.75, "r²SCAN+rVV10": 0.84, "optB88-vdW": 0.82, "RPBE": 0.7}, {"member": "Ni₂Al₃(10-11)", "rev-vdW-DF2": 0.29, "r²SCAN+rVV10": 0.41, "optB88-vdW": 0.34, "RPBE": 0.43}, {"member": "δ-Ni₂Si(100)", "rev-vdW-DF2": 0.03, "r²SCAN+rVV10": 0.15, "optB88-vdW": -0.04, "RPBE": -0.06}], "agreement": {"margin": 0.05, "all methods but RPBE": {"on_each_member's_sign": {"agree": 7, "disagree": 0, "too_close_to_tell": 1}, "on_each_pair's_order": {"agree": 23, "disagree": 1, "too_close_to_tell": 4}}, "all methods": {"on_each_member's_sign": {"agree": 6, "disagree": 2}, "on_each_pair's_order": {"agree": 20, "disagree": 3, "too_close_to_tell": 5}}, "r²SCAN+rVV10 against rev-vdW-DF2": {"on_each_member's_sign": {"agree": 7, "disagree": 0, "too_close_to_tell": 1}, "on_each_pair's_order": {"agree": 23, "disagree": 0, "too_close_to_tell": 5}, "mean_difference": 0.0863, "mean_absolute_difference_as_percent_of_the_mean_size": 27.3, "mean_absolute_difference_in_changes_between_members_as_percent_of_their_mean_size": 21.4}, "optB88-vdW against rev-vdW-DF2": {"on_each_member's_sign": {"agree": 7, "disagree": 0, "too_close_to_tell": 1}, "on_each_pair's_order": {"agree": 24, "disagree": 0, "too_close_to_tell": 4}, "mean_difference": 0.0275, "mean_absolute_difference_as_percent_of_the_mean_size": 13.5, "mean_absolute_difference_in_changes_between_members_as_percent_of_their_mean_size": 15.7}, "RPBE against rev-vdW-DF2": {"on_each_member's_sign": {"agree": 6, "disagree": 1, "too_close_to_tell": 1}, "on_each_pair's_order": {"agree": 21, "disagree": 1, "too_close_to_tell": 6}, "mean_difference": 0.131, "mean_absolute_difference_as_percent_of_the_mean_size": 62.5, "mean_absolute_difference_in_changes_between_members_as_percent_of_their_mean_size": 97.1}}}, {"quantity": "the barrier, as the rise from the reactants to the highest of them, the top and the products, in eV", "methods_and_checks": ["Plane-wave PAW DFT. rev-vdW-DF2 made the structures and vibrations, from starts that learned potentials proposed, and r²SCAN+rVV10, optB88-vdW and RPBE are single points on those structures. optB88-vdW is close kin to rev-vdW-DF2, so their agreement shows little, and RPBE has no dispersion, so it binds large fragments too weakly. A star marks what is adsorbed. Each fragment is alone in its cell on a clean face, where a film that grows is crowded and rough. Energies are electronic, with no zero-point energy unless they say so. Against 15 barriers of small molecules on Ru, Rh, Ir and NiAl, derived from measurements (three are those of functionals that match molecular beams, one of them RPBE), the mean absolute error was 0.41 eV (46% of the mean size) in rev-vdW-DF2, 0.50 (55%) in r²SCAN+rVV10, 0.35 (39%) in optB88-vdW and 0.16 (18%) in RPBE. On average rev-vdW-DF2 put the 7 from the gas 0.56 eV (77%) too low, the 5 splittings on the surface 0.29 eV (31%) too low and the 3 recombinations 0.28 eV (22%) too high. In rev-vdW-DF2, 29 differences between them of over 0.2 eV (0.87 on average) were 58% off, and 86% had the right sign. So rev-vdW-DF2 missed our pass mark (0.2 eV and 25%, with differences under 50% off and 85% right in sign). RPBE met it. Trends between faces are barely tested. No measured case had a halogen, a precursor or a large ligand, or was on Mo or a silicide. In all 26 whole reactions that were checked against tabulated enthalpies (of metal halides, carbonyls and RuO₄), all four methods put the way from the gaseous precursor to the film too far uphill, by a mean 1.6 to 1.9 eV a molecule (47% to 57% of the mean size). Their spread doesn't show this error, and how it's shared among the steps is unknown."], "members": [{"member": "Ni(111)", "rev-vdW-DF2": 1.21, "r²SCAN+rVV10": 1.38, "optB88-vdW": 1.22, "RPBE": 1.15}, {"member": "NiAl(100)", "rev-vdW-DF2": 1.41, "r²SCAN+rVV10": 1.45, "optB88-vdW": 1.51, "RPBE": 1.5}, {"member": "NiAl(110)", "rev-vdW-DF2": 1.09, "r²SCAN+rVV10": 1.25, "optB88-vdW": 1.13, "RPBE": 1.25}, {"member": "NiSi(010)", "rev-vdW-DF2": 1.23, "r²SCAN+rVV10": 1.42, "optB88-vdW": 1.3, "RPBE": 1.1}, {"member": "NiSi(111)", "rev-vdW-DF2": 1.49, "r²SCAN+rVV10": 1.58, "optB88-vdW": 1.58, "RPBE": 1.58}, {"member": "NiSi₂(111)", "rev-vdW-DF2": 1.63, "r²SCAN+rVV10": 1.79, "optB88-vdW": 1.64, "RPBE": 1.57}, {"member": "Ni₂Al₃(10-11)", "rev-vdW-DF2": 1.59, "r²SCAN+rVV10": 1.72, "optB88-vdW": 1.68, "RPBE": 1.98}, {"member": "δ-Ni₂Si(100)", "rev-vdW-DF2": 0.77, "r²SCAN+rVV10": 0.89, "optB88-vdW": 0.74, "RPBE": 0.72}], "agreement": {"margin": 0.05, "all methods but RPBE": {"on_each_member's_sign": {"agree": 8, "disagree": 0}, "on_each_pair's_order": {"agree": 25, "disagree": 0, "too_close_to_tell": 3}}, "all methods": {"on_each_member's_sign": {"agree": 8, "disagree": 0}, "on_each_pair's_order": {"agree": 22, "disagree": 3, "too_close_to_tell": 3}}, "r²SCAN+rVV10 against rev-vdW-DF2": {"on_each_member's_sign": {"agree": 8, "disagree": 0}, "on_each_pair's_order": {"agree": 25, "disagree": 0, "too_close_to_tell": 3}, "mean_difference": 0.133, "mean_absolute_difference_as_percent_of_the_mean_size": 10.2, "mean_absolute_difference_in_changes_between_members_as_percent_of_their_mean_size": 16.8}, "optB88-vdW against rev-vdW-DF2": {"on_each_member's_sign": {"agree": 8, "disagree": 0}, "on_each_pair's_order": {"agree": 26, "disagree": 0, "too_close_to_tell": 2}, "mean_difference": 0.0475, "mean_absolute_difference_as_percent_of_the_mean_size": 4.2, "mean_absolute_difference_in_changes_between_members_as_percent_of_their_mean_size": 16.6}, "RPBE against rev-vdW-DF2": {"on_each_member's_sign": {"agree": 8, "disagree": 0}, "on_each_pair's_order": {"agree": 23, "disagree": 2, "too_close_to_tell": 3}, "mean_difference": 0.0538, "mean_absolute_difference_as_percent_of_the_mean_size": 9.9, "mean_absolute_difference_in_changes_between_members_as_percent_of_their_mean_size": 55.9}}}]}